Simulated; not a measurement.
{"material": "amorphous Tm₂O₃ on GaN", "family": "amorphous insulators on GaN and silicon carbide", "design": {"channel": "GaN", "host": "Tm", "guest": null, "share": 0.5, "nitrogen": 0}, "what": "one periodic stack of amorphous Tm₂O₃ and GaN(0001), with two interfaces", "formula": "Ga120Tm42H18N120O72", "method": "Quenched from the melt with the learned potential PET-MAD, and partly relaxed in r²SCAN (our DFT code) with the channel's inner planes held. The barriers use this stack's line-up, HSE06 edges for the channel, and dielectric-dependent PBE0 edges for the vibrating glass. The channel is two mirrored halves, whose backs are capped with hydrogen and face each other across a gap.", "check_against_measurements": {"summary": "Barriers for holes were compared with 18 photoemission values from three groups, mostly of simple oxides on GaN. A change of insulator within one group's values was 0.63 eV off, against 1.03 eV for predicting no change, but among the metal oxides alone it was hardly better than predicting no change. Barriers for electrons failed the same check (1.6 eV off, no better than no change), and oxynitrides, the interface's own dipole and the other properties are unchecked.", "properties": {"barrier for holes": {"bar": "missed, with an error in a change of 0.63 eV, where 0.5 was allowed and predicting no change gives 1.03", "least_change_taken_as_resolved": "0.65 eV"}}, "failed": {"barrier for electrons": "an error in a change of 1.63 eV, against a bar of 0.50 and 1.60 for predicting no change"}}, "known_limit": "Against 12 measured cases on GaN and SiC, ten of this method's conduction edges were within about 0.8 eV, as often high as low. MgO's was about 3 eV too low, and that of an oxide of Al and Ti 1.5 eV too high. So a change in the barrier for electrons between insulators was no better than predicting none. Where our DFT code holds a lanthanide's 4f shell in the core, it uses pslibrary's PAW files with an added f projector. That projector was set by agreement with VASP, so a repeat in VASP isn't wholly independent.", "caveats": ["The learned potential treated Tm as Lu. DFT has Tm with its 4f shell in the core, so the edges leave out any 4f levels.", "By our own rule, a cell is partly crystallised if its cations' strongest Bragg peak is over half a perfect crystal's. Glassy ones have 0.15 to 0.4 of it, and some lie between.", "The hybrid's gaps of these glasses can miss those of real films by about 2 eV either way. Silica's is 9.9 eV against a measured 8.9 (Afanas'ev and Stesmans, 2000), and MgO's barriers on GaN are 2.3 eV for holes and 0.1 for electrons, against a measured 1.2 and 2.8 (Supardan and colleagues, 2019)."], "quench_ps": 13.8, "partly_crystallised": false, "strongest_bragg_peak_of_the_cations": 0.379, "barriers_ev": {"electrons": 0.704, "holes": 1.802}, "r2scan_gap_at_one_k_point_ev": 2.368, "largest_force_left_ev_angstrom": 0.055, "structure_from_learned_potential": {"lattice_angstrom": [[9.567, 5.524, 0.0], [-9.567, 5.524, 0.0], [0.0, 0.0, 45.195]], "sites_fractional": [["Ga", 0.0007, 0.5017, 0.6217], ["Ga", 0.1703, 0.8365, 0.621], ["Ga", 0.0012, 0.9987, 0.6197], ["Ga", 0.1699, 0.3376, 0.6179], ["Ga", 0.3363, 0.6671, 0.622], ["Ga", 0.3309, 0.167, 0.6194], ["Ga", 0.5041, 0.5022, 0.6222], ["Ga", 0.6728, 0.8348, 0.6208], ["Ga", 0.5038, 0.9989, 0.6198], ["Ga", 0.6648, 0.3312, 0.6189], ["Ga", 0.8373, 0.6632, 0.6217], ["Ga", 0.8362, 0.1688, 0.6212], ["N", 0.1685, 0.6674, 0.6076], ["N", 0.337, 0.0024, 0.6066], ["N", 0.166, 0.1672, 0.6057], ["N", 0.34, 0.5048, 0.6063], ["N", 0.5038, 0.8321, 0.6068], ["N", 0.4981, 0.3342, 0.6063], ["N", 0.6709, 0.667, 0.6074], ["N", 0.8354, 0.0018, 0.6064], ["N", 0.6694, 0.1657, 0.6061], ["N", 0.8345, 0.497, 0.6063], ["N", 0.0015, 0.831, 0.6065], ["N", 0.0011, 0.3366, 0.6064], ["Ga", 0.1669, 0.6665, 0.5639], ["Ga", 0.3337, 0.0001, 0.5633], ["Ga", 0.1664, 0.1664, 0.5627], ["Ga", 0.3353, 0.5016, 0.5633], ["Ga", 0.5005, 0.8327, 0.5635], ["Ga", 0.4996, 0.334, 0.5632], ["Ga", 0.6672, 0.6665, 0.5639], ["Ga", 0.8333, 0.0003, 0.5633], ["Ga", 0.6673, 0.1664, 0.5631], ["Ga", 0.834, 0.5, 0.5633], ["Ga", 0.9999, 0.8324, 0.5634], ["Ga", 0.9995, 0.3339, 0.5633], ["N", 0.0, 0.5, 0.5492], ["N", 0.1667, 0.8333, 0.5492], ["N", 0.0, 0.0, 0.5492], ["N", 0.1667, 0.3333, 0.5492], ["N", 0.3333, 0.6667, 0.5492], ["N", 0.3333, 0.1667, 0.5492], ["N", 0.5, 0.5, 0.5492], ["N", 0.6667, 0.8333, 0.5492], ["N", 0.5, 0.0, 0.5492], ["N", 0.6667, 0.3333, 0.5492], ["N", 0.8333, 0.6667, 0.5492], ["N", 0.8333, 0.1667, 0.5492], ["Ga", 0.0, 0.5, 0.5059], ["Ga", 0.1667, 0.8333, 0.5059], ["Ga", 0.0, 0.0, 0.5059], ["Ga", 0.1667, 0.3333, 0.5059], ["Ga", 0.3333, 0.6667, 0.5059], ["Ga", 0.3333, 0.1667, 0.5059], ["Ga", 0.5, 0.5, 0.5059], ["Ga", 0.6667, 0.8333, 0.5059], ["Ga", 0.5, 0.0, 0.5059], ["Ga", 0.6667, 0.3333, 0.5059], ["Ga", 0.8333, 0.6667, 0.5059], ["Ga", 0.8333, 0.1667, 0.5059], ["N", 0.1667, 0.6667, 0.4917], ["N", 0.3333, 1.0, 0.4917], ["N", 0.1667, 0.1667, 0.4917], ["N", 0.3333, 0.5, 0.4917], ["N", 0.5, 0.8333, 0.4917], ["N", 0.5, 0.3333, 0.4917], ["N", 0.6667, 0.6667, 0.4917], ["N", 0.8333, 1.0, 0.4917], ["N", 0.6667, 0.1667, 0.4917], ["N", 0.8333, 0.5, 0.4917], ["N", 0.0, 0.8333, 0.4917], ["N", 1.0, 0.3333, 0.4917], ["Ga", 0.1667, 0.6667, 0.4484], ["Ga", 0.3333, 1.0, 0.4484], ["Ga", 0.1667, 0.1667, 0.4484], ["Ga", 0.3333, 0.5, 0.4484], ["Ga", 0.5, 0.8333, 0.4484], ["Ga", 0.5, 0.3333, 0.4484], ["Ga", 0.6667, 0.6667, 0.4484], ["Ga", 0.8333, 1.0, 0.4484], ["Ga", 0.6667, 0.1667, 0.4484], ["Ga", 0.8333, 0.5, 0.4484], ["Ga", 0.0, 0.8333, 0.4484], ["Ga", 1.0, 0.3333, 0.4484], ["N", 0.0, 0.5, 0.4343], ["N", 0.1667, 0.8333, 0.4343], ["N", 0.0, 0.0, 0.4343], ["N", 0.1667, 0.3333, 0.4343], ["N", 0.3333, 0.6667, 0.4343], ["N", 0.3333, 0.1667, 0.4343], ["N", 0.5, 0.5, 0.4343], ["N", 0.6667, 0.8333, 0.4343], ["N", 0.5, 0.0, 0.4343], ["N", 0.6667, 0.3333, 0.4343], ["N", 0.8333, 0.6667, 0.4343], ["N", 0.8333, 0.1667, 0.4343], ["Ga", 0.0, 0.5, 0.3909], ["Ga", 0.1667, 0.8333, 0.3909], ["Ga", 0.0, 0.0, 0.3909], ["Ga", 0.1667, 0.3333, 0.3909], ["Ga", 0.3333, 0.6667, 0.3909], ["Ga", 0.3333, 0.1667, 0.3909], ["Ga", 0.5, 0.5, 0.3909], ["Ga", 0.6667, 0.8333, 0.3909], ["Ga", 0.5, 0.0, 0.3909], ["Ga", 0.6667, 0.3333, 0.3909], ["Ga", 0.8333, 0.6667, 0.3909], ["Ga", 0.8333, 0.1667, 0.3909], ["N", 0.1667, 0.6667, 0.3768], ["N", 0.3333, 1.0, 0.3768], ["N", 0.1667, 0.1667, 0.3768], ["N", 0.3333, 0.5, 0.3768], ["N", 0.5, 0.8333, 0.3768], ["N", 0.5, 0.3333, 0.3768], ["N", 0.6667, 0.6667, 0.3768], ["N", 0.8333, 1.0, 0.3768], ["N", 0.6667, 0.1667, 0.3768], ["N", 0.8333, 0.5, 0.3768], ["N", 0.0, 0.8333, 0.3768], ["N", 1.0, 0.3333, 0.3768], ["H", 0.3333, 1.0, 0.3542], ["H", 0.1667, 0.1667, 0.3542], ["H", 0.3333, 0.5, 0.3542], ["H", 0.5, 0.8333, 0.3542], ["H", 0.6667, 0.6667, 0.3542], ["H", 0.6667, 0.1667, 0.3542], ["H", 0.8333, 0.5, 0.3542], ["H", 0.0, 0.8333, 0.3542], ["H", 1.0, 0.3333, 0.3542], ["Ga", 0.9941, 0.4933, 0.9997], ["Ga", 0.1616, 0.8301, 0.9997], ["Ga", 0.9923, 0.9921, 0.9993], ["Ga", 0.1594, 0.3265, 0.9993], ["Ga", 0.3264, 0.6628, 0.0002], ["Ga", 0.3266, 0.1639, 0.0011], ["Ga", 0.4949, 0.5053, 0.9997], ["Ga", 0.6613, 0.8337, 0.0012], ["Ga", 0.4936, 0.003, 0.9994], ["Ga", 0.6602, 0.3325, 0.001], ["Ga", 0.827, 0.662, 0.0009], ["Ga", 0.826, 0.1634, 0.9997], ["N", 0.1595, 0.6626, 0.0138], ["N", 0.3258, 0.9974, 0.0145], ["N", 0.158, 0.1606, 0.0139], ["N", 0.3243, 0.4955, 0.0141], ["N", 0.4929, 0.8323, 0.014], ["N", 0.4935, 0.3342, 0.014], ["N", 0.663, 0.6673, 0.0147], ["N", 0.8301, 0.9991, 0.0141], ["N", 0.6618, 0.1662, 0.0144], ["N", 0.8298, 0.4968, 0.0144], ["N", 0.9948, 0.8294, 0.0144], ["N", 0.9946, 0.329, 0.0141], ["Ga", 0.1657, 0.6662, 0.0572], ["Ga", 0.3325, 0.9995, 0.0575], ["Ga", 0.1653, 0.1659, 0.0572], ["Ga", 0.3321, 0.4992, 0.0572], ["Ga", 0.499, 0.8334, 0.0572], ["Ga", 0.4992, 0.3337, 0.0573], ["Ga", 0.6663, 0.6667, 0.0576], ["Ga", 0.8336, 0.0003, 0.0573], ["Ga", 0.6662, 0.1664, 0.0574], ["Ga", 0.8334, 0.4997, 0.0575], ["Ga", 0.9998, 0.8333, 0.0574], ["Ga", 0.9996, 0.3329, 0.0572], ["N", 0.0, 0.5, 0.0716], ["N", 0.1667, 0.8333, 0.0716], ["N", 0.0, 0.0, 0.0716], ["N", 0.1667, 0.3333, 0.0716], ["N", 0.3333, 0.6667, 0.0716], ["N", 0.3333, 0.1667, 0.0716], ["N", 0.5, 0.5, 0.0716], ["N", 0.6667, 0.8333, 0.0716], ["N", 0.5, 0.0, 0.0716], ["N", 0.6667, 0.3333, 0.0716], ["N", 0.8333, 0.6667, 0.0716], ["N", 0.8333, 0.1667, 0.0716], ["Ga", 0.0, 0.5, 0.1149], ["Ga", 0.1667, 0.8333, 0.1149], ["Ga", 0.0, 0.0, 0.1149], ["Ga", 0.1667, 0.3333, 0.1149], ["Ga", 0.3333, 0.6667, 0.1149], ["Ga", 0.3333, 0.1667, 0.1149], ["Ga", 0.5, 0.5, 0.1149], ["Ga", 0.6667, 0.8333, 0.1149], ["Ga", 0.5, 0.0, 0.1149], ["Ga", 0.6667, 0.3333, 0.1149], ["Ga", 0.8333, 0.6667, 0.1149], ["Ga", 0.8333, 0.1667, 0.1149], ["N", 0.1667, 0.6667, 0.1291], ["N", 0.3333, 1.0, 0.1291], ["N", 0.1667, 0.1667, 0.1291], ["N", 0.3333, 0.5, 0.1291], ["N", 0.5, 0.8333, 0.1291], ["N", 0.5, 0.3333, 0.1291], ["N", 0.6667, 0.6667, 0.1291], ["N", 0.8333, 1.0, 0.1291], ["N", 0.6667, 0.1667, 0.1291], ["N", 0.8333, 0.5, 0.1291], ["N", 0.0, 0.8333, 0.1291], ["N", 1.0, 0.3333, 0.1291], ["Ga", 0.1667, 0.6667, 0.1724], ["Ga", 0.3333, 1.0, 0.1724], ["Ga", 0.1667, 0.1667, 0.1724], ["Ga", 0.3333, 0.5, 0.1724], ["Ga", 0.5, 0.8333, 0.1724], ["Ga", 0.5, 0.3333, 0.1724], ["Ga", 0.6667, 0.6667, 0.1724], ["Ga", 0.8333, 1.0, 0.1724], ["Ga", 0.6667, 0.1667, 0.1724], ["Ga", 0.8333, 0.5, 0.1724], ["Ga", 0.0, 0.8333, 0.1724], ["Ga", 1.0, 0.3333, 0.1724], ["N", 0.0, 0.5, 0.1866], ["N", 0.1667, 0.8333, 0.1866], ["N", 0.0, 0.0, 0.1866], ["N", 0.1667, 0.3333, 0.1866], ["N", 0.3333, 0.6667, 0.1866], ["N", 0.3333, 0.1667, 0.1866], ["N", 0.5, 0.5, 0.1866], ["N", 0.6667, 0.8333, 0.1866], ["N", 0.5, 0.0, 0.1866], ["N", 0.6667, 0.3333, 0.1866], ["N", 0.8333, 0.6667, 0.1866], ["N", 0.8333, 0.1667, 0.1866], ["Ga", 0.0, 0.5, 0.2299], ["Ga", 0.1667, 0.8333, 0.2299], ["Ga", 0.0, 0.0, 0.2299], ["Ga", 0.1667, 0.3333, 0.2299], ["Ga", 0.3333, 0.6667, 0.2299], ["Ga", 0.3333, 0.1667, 0.2299], ["Ga", 0.5, 0.5, 0.2299], ["Ga", 0.6667, 0.8333, 0.2299], ["Ga", 0.5, 0.0, 0.2299], ["Ga", 0.6667, 0.3333, 0.2299], ["Ga", 0.8333, 0.6667, 0.2299], ["Ga", 0.8333, 0.1667, 0.2299], ["N", 0.1667, 0.6667, 0.244], ["N", 0.3333, 1.0, 0.244], ["N", 0.1667, 0.1667, 0.244], ["N", 0.3333, 0.5, 0.244], ["N", 0.5, 0.8333, 0.244], ["N", 0.5, 0.3333, 0.244], ["N", 0.6667, 0.6667, 0.244], ["N", 0.8333, 1.0, 0.244], ["N", 0.6667, 0.1667, 0.244], ["N", 0.8333, 0.5, 0.244], ["N", 0.0, 0.8333, 0.244], ["N", 1.0, 0.3333, 0.244], ["H", 0.3333, 1.0, 0.2666], ["H", 0.1667, 0.1667, 0.2666], ["H", 0.3333, 0.5, 0.2666], ["H", 0.5, 0.8333, 0.2666], ["H", 0.6667, 0.6667, 0.2666], ["H", 0.6667, 0.1667, 0.2666], ["H", 0.8333, 0.5, 0.2666], ["H", 0.0, 0.8333, 0.2666], ["H", 1.0, 0.3333, 0.2666], ["O", 0.495, 0.0941, 0.7662], ["O", 0.7952, 0.7707, 0.7788], ["Tm", 0.647, 0.6457, 0.8097], ["O", 0.9873, 0.4788, 0.9578], ["O", 0.6375, 0.6604, 0.8983], ["Tm", 0.4879, 0.8452, 0.9407], ["O", 0.9804, 0.9738, 0.9573], ["Tm", 0.089, 0.7248, 0.8128], ["O", 0.3014, 0.9783, 0.8959], ["O", 0.3175, 0.4107, 0.8331], ["O", 0.9006, 0.5611, 0.8403], ["O", 0.3156, 0.0825, 0.7189], ["O", 0.6515, 0.3409, 0.96], ["O", 0.6411, 0.312, 0.659], ["Tm", 0.4794, 0.1424, 0.6821], ["O", 0.3191, 0.1698, 0.9598], ["O", 0.689, 0.8402, 0.6627], ["O", 0.5071, 0.5004, 0.6638], ["O", 0.0772, 0.1907, 0.7099], ["O", 0.6774, 0.0042, 0.8396], ["Tm", 0.1648, 0.2572, 0.7538], ["O", 0.1079, 0.1011, 0.9023], ["Tm", 0.1868, 0.0012, 0.9333], ["O", 0.283, 0.1503, 0.8449], ["O", 0.0037, 0.1077, 0.8421], ["Tm", 0.027, 0.3416, 0.6864], ["Tm", 0.9854, 0.6502, 0.935], ["O", 0.8594, 0.1774, 0.6618], ["Tm", 0.6929, 0.8464, 0.7512], ["Tm", 0.8655, 0.133, 0.8084], ["O", 0.8228, 0.1644, 0.9588], ["Tm", 0.7781, 0.7853, 0.9348], ["O", 0.8383, 0.2867, 0.7805], ["O", 0.6032, 0.4809, 0.845], ["O", 0.8299, 0.6308, 0.6616], ["Tm", 0.0089, 0.4548, 0.7555], ["O", 0.6097, 0.2613, 0.7173], ["Tm", 0.1262, 0.9602, 0.691], ["O", 0.8128, 0.978, 0.8984], ["O", 0.5011, 0.6787, 0.8399], ["O", 0.1388, 0.3101, 0.9583], ["Tm", 0.4595, 0.1626, 0.8755], ["Tm", 0.7871, 0.1484, 0.8753], ["O", 0.2974, 0.205, 0.7805], ["O", 0.145, 0.8241, 0.9587], ["Tm", 0.6427, 0.833, 0.8687], ["Tm", 0.7936, 0.4411, 0.6896], ["O", 0.6943, 0.9985, 0.717], ["Tm", 0.7854, 0.3063, 0.9337], ["Tm", 0.6942, 0.6652, 0.6886], ["O", 0.3599, 0.7945, 0.7228], ["O", 0.0875, 0.8733, 0.8406], ["Tm", 0.1788, 0.6863, 0.6887], ["Tm", 0.7014, 0.1602, 0.7434], ["Tm", 0.4532, 0.5158, 0.8744], ["Tm", 0.9735, 0.1407, 0.9339], ["O", 0.6591, 0.8448, 0.9602], ["Tm", 0.0019, 0.4775, 0.8705], ["Tm", 0.4351, 0.3103, 0.8179], ["Tm", 0.7666, 0.3902, 0.8116], ["Tm", 0.1227, 0.0384, 0.8076], ["Tm", 0.5229, 0.9998, 0.8055], ["O", 0.1588, 0.5121, 0.7176], ["Tm", 0.3248, 0.3391, 0.6837], ["O", 0.183, 0.6323, 0.8428], ["O", 0.1872, 0.3632, 0.6581], ["Tm", 0.7831, 0.6036, 0.8735], ["O", 0.3419, 0.6855, 0.6627], ["O", 0.9507, 0.5808, 0.7786], ["O", 0.0012, 0.9886, 0.6599], ["O", 0.3164, 0.1644, 0.6615], ["O", 0.9587, 0.2975, 0.9029], ["O", 0.2515, 0.4493, 0.8921], ["Tm", 0.4828, 0.35, 0.9411], ["O", 0.7884, 0.7794, 0.8468], ["O", 0.5547, 0.194, 0.8295], ["O", 0.4819, 0.006, 0.9595], ["O", 0.4966, 0.6664, 0.779], ["O", 0.685, 0.003, 0.779], ["O", 0.1137, 0.8802, 0.7781], ["O", 0.1833, 0.8508, 0.6618], ["O", 0.1352, 0.6316, 0.905], ["O", 0.863, 0.8572, 0.7175], ["O", 0.9403, 0.7798, 0.904], ["O", 0.3208, 0.6628, 0.959], ["Tm", 0.4794, 0.2827, 0.7492], ["O", 0.001, 0.5045, 0.6643], ["Tm", 0.9779, 0.933, 0.8707], ["Tm", 0.3211, 0.597, 0.8122], ["O", 0.5111, 0.9965, 0.6609], ["O", 0.4673, 0.8211, 0.8933], ["O", 0.3684, 0.3923, 0.7302], ["O", 0.4336, 0.3245, 0.8946], ["O", 0.6069, 0.4217, 0.786], ["Tm", 0.5179, 0.8414, 0.6875], ["Tm", 0.185, 0.2538, 0.8678], ["Tm", 0.2754, 0.7897, 0.8789], ["O", 0.0048, 0.1093, 0.7805], ["O", 0.8787, 0.3372, 0.7196], ["O", 0.8472, 0.486, 0.9014], ["O", 0.761, 0.5638, 0.7208], ["O", 0.1914, 0.4554, 0.7743], ["O", 0.5563, 0.7038, 0.7171], ["Tm", 0.2889, 0.9121, 0.7503], ["O", 0.8814, 0.2994, 0.8407], ["Tm", 0.9165, 0.7277, 0.7486], ["O", 0.6439, 0.1843, 0.897], ["Tm", 0.1801, 0.4892, 0.9334], ["Tm", 0.8649, 0.0172, 0.688], ["Tm", 0.3646, 0.5941, 0.7396], ["O", 0.8239, 0.6562, 0.9602], ["O", 0.0999, 0.7861, 0.7199], ["O", 0.4914, 0.5188, 0.9595], ["O", 0.3229, 0.8123, 0.7963]]}, "structure_after_r2scan": {"lattice_angstrom": [[9.567, 5.524, 0.0], [-9.567, 5.524, 0.0], [0.0, 0.0, 45.195]], "sites_fractional": [["Ga", 0.0024, 0.5023, 0.6217], ["Ga", 0.1721, 0.8377, 0.6212], ["Ga", 0.0028, 0.9987, 0.6195], ["Ga", 0.172, 0.3382, 0.6177], ["Ga", 0.3378, 0.6676, 0.6219], ["Ga", 0.3324, 0.1673, 0.6193], ["Ga", 0.5054, 0.5024, 0.6222], ["Ga", 0.6745, 0.8348, 0.6208], ["Ga", 0.5059, 0.9992, 0.6196], ["Ga", 0.6659, 0.3313, 0.6188], ["Ga", 0.8388, 0.6629, 0.6218], ["Ga", 0.8383, 0.1693, 0.6211], ["N", 0.1701, 0.6685, 0.6077], ["N", 0.3388, 0.0029, 0.6065], ["N", 0.1675, 0.1675, 0.6056], ["N", 0.3419, 0.5057, 0.6062], ["N", 0.5056, 0.8324, 0.6068], ["N", 0.4995, 0.3347, 0.6062], ["N", 0.6725, 0.6671, 0.6074], ["N", 0.837, 0.0021, 0.6064], ["N", 0.6713, 0.1663, 0.606], ["N", 0.8358, 0.4969, 0.6063], ["N", 0.0031, 0.831, 0.6066], ["N", 0.0033, 0.3375, 0.6064], ["Ga", 0.167, 0.6667, 0.5641], ["Ga", 0.3339, 0.0002, 0.5633], ["Ga", 0.1666, 0.1665, 0.5628], ["Ga", 0.3356, 0.5019, 0.5633], ["Ga", 0.5007, 0.8327, 0.5636], ["Ga", 0.4997, 0.3341, 0.5632], ["Ga", 0.6674, 0.6665, 0.564], ["Ga", 0.8335, 0.0004, 0.5634], ["Ga", 0.6676, 0.1665, 0.5632], ["Ga", 0.8342, 0.5, 0.5634], ["Ga", 0.0001, 0.8323, 0.5635], ["Ga", 0.9997, 0.3341, 0.5633], ["N", 0.0, 0.5, 0.5492], ["N", 0.1667, 0.8333, 0.5492], ["N", 0.0, 0.0, 0.5492], ["N", 0.1667, 0.3333, 0.5492], ["N", 0.3333, 0.6667, 0.5492], ["N", 0.3333, 0.1667, 0.5492], ["N", 0.5, 0.5, 0.5492], ["N", 0.6667, 0.8333, 0.5492], ["N", 0.5, 0.0, 0.5492], ["N", 0.6667, 0.3333, 0.5492], ["N", 0.8333, 0.6667, 0.5492], ["N", 0.8333, 0.1667, 0.5492], ["Ga", 0.0, 0.5, 0.5059], ["Ga", 0.1667, 0.8333, 0.5059], ["Ga", 0.0, 0.0, 0.5059], ["Ga", 0.1667, 0.3333, 0.5059], ["Ga", 0.3333, 0.6667, 0.5059], ["Ga", 0.3333, 0.1667, 0.5059], ["Ga", 0.5, 0.5, 0.5059], ["Ga", 0.6667, 0.8333, 0.5059], ["Ga", 0.5, 0.0, 0.5059], ["Ga", 0.6667, 0.3333, 0.5059], ["Ga", 0.8333, 0.6667, 0.5059], ["Ga", 0.8333, 0.1667, 0.5059], ["N", 0.1667, 0.6667, 0.4917], ["N", 0.3333, 1.0, 0.4917], ["N", 0.1667, 0.1667, 0.4917], ["N", 0.3333, 0.5, 0.4917], ["N", 0.5, 0.8333, 0.4917], ["N", 0.5, 0.3333, 0.4917], ["N", 0.6667, 0.6667, 0.4917], ["N", 0.8333, 1.0, 0.4917], ["N", 0.6667, 0.1667, 0.4917], ["N", 0.8333, 0.5, 0.4917], ["N", 0.0, 0.8333, 0.4917], ["N", 1.0, 0.3333, 0.4917], ["Ga", 0.1667, 0.6667, 0.4484], ["Ga", 0.3333, 1.0, 0.4484], ["Ga", 0.1667, 0.1667, 0.4484], ["Ga", 0.3333, 0.5, 0.4484], ["Ga", 0.5, 0.8333, 0.4484], ["Ga", 0.5, 0.3333, 0.4484], ["Ga", 0.6667, 0.6667, 0.4484], ["Ga", 0.8333, 1.0, 0.4484], ["Ga", 0.6667, 0.1667, 0.4484], ["Ga", 0.8333, 0.5, 0.4484], ["Ga", 0.0, 0.8333, 0.4484], ["Ga", 1.0, 0.3333, 0.4484], ["N", 0.0, 0.5, 0.4343], ["N", 0.1667, 0.8333, 0.4343], ["N", 0.0, 0.0, 0.4343], ["N", 0.1667, 0.3333, 0.4343], ["N", 0.3333, 0.6667, 0.4343], ["N", 0.3333, 0.1667, 0.4343], ["N", 0.5, 0.5, 0.4343], ["N", 0.6667, 0.8333, 0.4343], ["N", 0.5, 0.0, 0.4343], ["N", 0.6667, 0.3333, 0.4343], ["N", 0.8333, 0.6667, 0.4343], ["N", 0.8333, 0.1667, 0.4343], ["Ga", 0.0, 0.5, 0.3909], ["Ga", 0.1667, 0.8333, 0.3909], ["Ga", 0.0, 0.0, 0.3909], ["Ga", 0.1667, 0.3333, 0.3909], ["Ga", 0.3333, 0.6667, 0.3909], ["Ga", 0.3333, 0.1667, 0.3909], ["Ga", 0.5, 0.5, 0.3909], ["Ga", 0.6667, 0.8333, 0.3909], ["Ga", 0.5, 0.0, 0.3909], ["Ga", 0.6667, 0.3333, 0.3909], ["Ga", 0.8333, 0.6667, 0.3909], ["Ga", 0.8333, 0.1667, 0.3909], ["N", 0.1667, 0.6667, 0.3768], ["N", 0.3333, 1.0, 0.3768], ["N", 0.1667, 0.1667, 0.3768], ["N", 0.3333, 0.5, 0.3768], ["N", 0.5, 0.8333, 0.3768], ["N", 0.5, 0.3333, 0.3768], ["N", 0.6667, 0.6667, 0.3768], ["N", 0.8333, 1.0, 0.3768], ["N", 0.6667, 0.1667, 0.3768], ["N", 0.8333, 0.5, 0.3768], ["N", 0.0, 0.8333, 0.3768], ["N", 1.0, 0.3333, 0.3768], ["H", 0.3333, 1.0, 0.3542], ["H", 0.1667, 0.1667, 0.3542], ["H", 0.3333, 0.5, 0.3542], ["H", 0.5, 0.8333, 0.3542], ["H", 0.6667, 0.6667, 0.3542], ["H", 0.6667, 0.1667, 0.3542], ["H", 0.8333, 0.5, 0.3542], ["H", 0.0, 0.8333, 0.3542], ["H", 1.0, 0.3333, 0.3542], ["Ga", 0.9963, 0.4946, 0.0], ["Ga", 0.1631, 0.8315, 0.0002], ["Ga", 0.9944, 0.9938, 0.9995], ["Ga", 0.1612, 0.3286, 0.9996], ["Ga", 0.3293, 0.6664, 0.0002], ["Ga", 0.3285, 0.1656, 0.0012], ["Ga", 0.4949, 0.5058, 0.9998], ["Ga", 0.6625, 0.8345, 0.0011], ["Ga", 0.4955, 0.0051, 0.9998], ["Ga", 0.6625, 0.3343, 0.0013], ["Ga", 0.8285, 0.6634, 0.0009], ["Ga", 0.8279, 0.1641, 0.9999], ["N", 0.1615, 0.664, 0.0139], ["N", 0.3273, 0.999, 0.0147], ["N", 0.1599, 0.1624, 0.014], ["N", 0.3256, 0.4981, 0.0142], ["N", 0.4953, 0.8347, 0.0141], ["N", 0.4953, 0.3356, 0.0141], ["N", 0.6638, 0.6679, 0.0146], ["N", 0.8315, 0.9996, 0.0141], ["N", 0.6642, 0.1681, 0.0145], ["N", 0.8321, 0.4988, 0.0145], ["N", 0.996, 0.8307, 0.0145], ["N", 0.9959, 0.3299, 0.0143], ["Ga", 0.166, 0.6663, 0.0572], ["Ga", 0.3327, 0.9997, 0.0575], ["Ga", 0.1654, 0.1661, 0.0572], ["Ga", 0.3321, 0.4996, 0.0573], ["Ga", 0.4993, 0.8337, 0.0573], ["Ga", 0.4994, 0.3339, 0.0574], ["Ga", 0.6663, 0.6668, 0.0575], ["Ga", 0.8336, 0.0003, 0.0573], ["Ga", 0.6665, 0.1667, 0.0574], ["Ga", 0.8337, 0.5, 0.0575], ["Ga", 0.9997, 0.8334, 0.0574], ["Ga", 0.9996, 0.3329, 0.0573], ["N", 0.0, 0.5, 0.0716], ["N", 0.1667, 0.8333, 0.0716], ["N", 0.0, 0.0, 0.0716], ["N", 0.1667, 0.3333, 0.0716], ["N", 0.3333, 0.6667, 0.0716], ["N", 0.3333, 0.1667, 0.0716], ["N", 0.5, 0.5, 0.0716], ["N", 0.6667, 0.8333, 0.0716], ["N", 0.5, 0.0, 0.0716], ["N", 0.6667, 0.3333, 0.0716], ["N", 0.8333, 0.6667, 0.0716], ["N", 0.8333, 0.1667, 0.0716], ["Ga", 0.0, 0.5, 0.1149], ["Ga", 0.1667, 0.8333, 0.1149], ["Ga", 0.0, 0.0, 0.1149], ["Ga", 0.1667, 0.3333, 0.1149], ["Ga", 0.3333, 0.6667, 0.1149], ["Ga", 0.3333, 0.1667, 0.1149], ["Ga", 0.5, 0.5, 0.1149], ["Ga", 0.6667, 0.8333, 0.1149], ["Ga", 0.5, 0.0, 0.1149], ["Ga", 0.6667, 0.3333, 0.1149], ["Ga", 0.8333, 0.6667, 0.1149], ["Ga", 0.8333, 0.1667, 0.1149], ["N", 0.1667, 0.6667, 0.1291], ["N", 0.3333, 1.0, 0.1291], ["N", 0.1667, 0.1667, 0.1291], ["N", 0.3333, 0.5, 0.1291], ["N", 0.5, 0.8333, 0.1291], ["N", 0.5, 0.3333, 0.1291], ["N", 0.6667, 0.6667, 0.1291], ["N", 0.8333, 1.0, 0.1291], ["N", 0.6667, 0.1667, 0.1291], ["N", 0.8333, 0.5, 0.1291], ["N", 0.0, 0.8333, 0.1291], ["N", 1.0, 0.3333, 0.1291], ["Ga", 0.1667, 0.6667, 0.1724], ["Ga", 0.3333, 1.0, 0.1724], ["Ga", 0.1667, 0.1667, 0.1724], ["Ga", 0.3333, 0.5, 0.1724], ["Ga", 0.5, 0.8333, 0.1724], ["Ga", 0.5, 0.3333, 0.1724], ["Ga", 0.6667, 0.6667, 0.1724], ["Ga", 0.8333, 1.0, 0.1724], ["Ga", 0.6667, 0.1667, 0.1724], ["Ga", 0.8333, 0.5, 0.1724], ["Ga", 0.0, 0.8333, 0.1724], ["Ga", 1.0, 0.3333, 0.1724], ["N", 0.0, 0.5, 0.1866], ["N", 0.1667, 0.8333, 0.1866], ["N", 0.0, 0.0, 0.1866], ["N", 0.1667, 0.3333, 0.1866], ["N", 0.3333, 0.6667, 0.1866], ["N", 0.3333, 0.1667, 0.1866], ["N", 0.5, 0.5, 0.1866], ["N", 0.6667, 0.8333, 0.1866], ["N", 0.5, 0.0, 0.1866], ["N", 0.6667, 0.3333, 0.1866], ["N", 0.8333, 0.6667, 0.1866], ["N", 0.8333, 0.1667, 0.1866], ["Ga", 0.0, 0.5, 0.2299], ["Ga", 0.1667, 0.8333, 0.2299], ["Ga", 0.0, 0.0, 0.2299], ["Ga", 0.1667, 0.3333, 0.2299], ["Ga", 0.3333, 0.6667, 0.2299], ["Ga", 0.3333, 0.1667, 0.2299], ["Ga", 0.5, 0.5, 0.2299], ["Ga", 0.6667, 0.8333, 0.2299], ["Ga", 0.5, 0.0, 0.2299], ["Ga", 0.6667, 0.3333, 0.2299], ["Ga", 0.8333, 0.6667, 0.2299], ["Ga", 0.8333, 0.1667, 0.2299], ["N", 0.1667, 0.6667, 0.244], ["N", 0.3333, 1.0, 0.244], ["N", 0.1667, 0.1667, 0.244], ["N", 0.3333, 0.5, 0.244], ["N", 0.5, 0.8333, 0.244], ["N", 0.5, 0.3333, 0.244], ["N", 0.6667, 0.6667, 0.244], ["N", 0.8333, 1.0, 0.244], ["N", 0.6667, 0.1667, 0.244], ["N", 0.8333, 0.5, 0.244], ["N", 0.0, 0.8333, 0.244], ["N", 1.0, 0.3333, 0.244], ["H", 0.3333, 1.0, 0.2666], ["H", 0.1667, 0.1667, 0.2666], ["H", 0.3333, 0.5, 0.2666], ["H", 0.5, 0.8333, 0.2666], ["H", 0.6667, 0.6667, 0.2666], ["H", 0.6667, 0.1667, 0.2666], ["H", 0.8333, 0.5, 0.2666], ["H", 0.0, 0.8333, 0.2666], ["H", 1.0, 0.3333, 0.2666], ["O", 0.5028, 0.0987, 0.7664], ["O", 0.8051, 0.7758, 0.7792], ["Tm", 0.6554, 0.6454, 0.8096], ["O", 0.993, 0.4811, 0.958], ["O", 0.6451, 0.6617, 0.8984], ["Tm", 0.4941, 0.8545, 0.9397], ["O", 0.9855, 0.9774, 0.9575], ["Tm", 0.0966, 0.7232, 0.8125], ["O", 0.3094, 0.9796, 0.8969], ["O", 0.3263, 0.4118, 0.8332], ["O", 0.9098, 0.563, 0.8407], ["O", 0.3204, 0.0881, 0.7193], ["O", 0.6578, 0.3451, 0.9605], ["O", 0.6421, 0.3111, 0.6589], ["Tm", 0.481, 0.1404, 0.682], ["O", 0.3239, 0.1719, 0.9601], ["O", 0.6927, 0.8398, 0.6625], ["O", 0.5093, 0.5012, 0.6638], ["O", 0.0854, 0.1913, 0.7088], ["O", 0.6862, 0.0057, 0.8392], ["Tm", 0.173, 0.2574, 0.7533], ["O", 0.1139, 0.1022, 0.9023], ["Tm", 0.1925, 0.0027, 0.9336], ["O", 0.2887, 0.1502, 0.8448], ["O", 0.012, 0.1061, 0.8415], ["Tm", 0.0323, 0.3438, 0.6861], ["Tm", 0.9914, 0.6531, 0.9352], ["O", 0.8641, 0.1788, 0.6615], ["Tm", 0.6991, 0.8476, 0.7515], ["Tm", 0.8734, 0.1334, 0.8084], ["O", 0.8275, 0.1649, 0.959], ["Tm", 0.7855, 0.7922, 0.9346], ["O", 0.8465, 0.287, 0.7806], ["O", 0.6103, 0.4808, 0.8454], ["O", 0.8311, 0.6284, 0.6615], ["Tm", 0.0148, 0.4547, 0.7557], ["O", 0.6156, 0.2627, 0.7169], ["Tm", 0.1284, 0.9636, 0.6915], ["O", 0.8173, 0.9807, 0.8989], ["O", 0.5111, 0.6788, 0.8394], ["O", 0.143, 0.3151, 0.9586], ["Tm", 0.4631, 0.1633, 0.8756], ["Tm", 0.7896, 0.1501, 0.8754], ["O", 0.3057, 0.2058, 0.7801], ["O", 0.1494, 0.8266, 0.9594], ["Tm", 0.6528, 0.8348, 0.8683], ["Tm", 0.7956, 0.4394, 0.6895], ["O", 0.6989, 0.9988, 0.7168], ["Tm", 0.7909, 0.3084, 0.9342], ["Tm", 0.6966, 0.6644, 0.6887], ["O", 0.3639, 0.7965, 0.7225], ["O", 0.1057, 0.8743, 0.841], ["Tm", 0.1823, 0.6886, 0.6887], ["Tm", 0.7068, 0.1611, 0.7434], ["Tm", 0.4585, 0.5188, 0.8748], ["Tm", 0.981, 0.1451, 0.9336], ["O", 0.6586, 0.8428, 0.9602], ["Tm", 0.0103, 0.4783, 0.8709], ["Tm", 0.4431, 0.3104, 0.8181], ["Tm", 0.7765, 0.3929, 0.8118], ["Tm", 0.1304, 0.039, 0.807], ["Tm", 0.5297, 0.0008, 0.8056], ["O", 0.1644, 0.5129, 0.7175], ["Tm", 0.3263, 0.3374, 0.6838], ["O", 0.1903, 0.6295, 0.8423], ["O", 0.1923, 0.3652, 0.6576], ["Tm", 0.7893, 0.6033, 0.8738], ["O", 0.3448, 0.6879, 0.6626], ["O", 0.9519, 0.5781, 0.7788], ["O", 0.0036, 0.9878, 0.6595], ["O", 0.3188, 0.1642, 0.6612], ["O", 0.9628, 0.299, 0.9031], ["O", 0.2539, 0.4508, 0.8919], ["Tm", 0.4881, 0.3513, 0.9408], ["O", 0.7998, 0.7799, 0.8469], ["O", 0.5628, 0.1943, 0.83], ["O", 0.4877, 0.0128, 0.96], ["O", 0.5053, 0.6701, 0.7789], ["O", 0.6922, 0.0055, 0.7788], ["O", 0.1187, 0.8782, 0.7781], ["O", 0.1874, 0.8544, 0.662], ["O", 0.1437, 0.6377, 0.9049], ["O", 0.8698, 0.8583, 0.7174], ["O", 0.9479, 0.7827, 0.9043], ["O", 0.3283, 0.672, 0.959], ["Tm", 0.4912, 0.2919, 0.749], ["O", 0.0046, 0.5056, 0.6643], ["Tm", 0.9912, 0.9332, 0.8701], ["Tm", 0.329, 0.596, 0.8121], ["O", 0.5157, 0.9966, 0.6605], ["O", 0.4717, 0.8182, 0.892], ["O", 0.3767, 0.3965, 0.7303], ["O", 0.4332, 0.3236, 0.8941], ["O", 0.6159, 0.4255, 0.7864], ["Tm", 0.522, 0.842, 0.6875], ["Tm", 0.1915, 0.2552, 0.8677], ["Tm", 0.281, 0.7927, 0.8774], ["O", 0.0128, 0.1094, 0.78], ["O", 0.8842, 0.3376, 0.7198], ["O", 0.855, 0.4873, 0.9018], ["O", 0.7628, 0.5628, 0.721], ["O", 0.1986, 0.4553, 0.7743], ["O", 0.5617, 0.7058, 0.7172], ["Tm", 0.2962, 0.9169, 0.7503], ["O", 0.888, 0.3005, 0.8406], ["Tm", 0.9221, 0.7283, 0.7486], ["O", 0.6467, 0.1856, 0.898], ["Tm", 0.1891, 0.496, 0.9337], ["Tm", 0.8684, 0.0176, 0.6878], ["Tm", 0.3702, 0.5961, 0.7397], ["O", 0.8281, 0.6601, 0.9601], ["O", 0.1066, 0.7901, 0.7202], ["O", 0.4858, 0.5137, 0.9597], ["O", 0.3295, 0.8137, 0.7961]]}, "definitions": "The barrier for holes is the channel's valence edge less the insulator's, and that for electrons is the insulator's conduction edge less the channel's. By our own rule, the glass's valence edge passes over one filled level for every 20 anions, which in oxides usually puts it 0.2 to 0.7 eV under the highest, and with nitrogen can put it further. Its conduction edge passes over up to as many empty levels that are spread over fewer than ten atoms.", "run_times": ["r²SCAN and HSE06 on the channel's crystal in our DFT code (4 atoms): 11 s on 16 vCPUs (Intel Xeon).", "melt, quench and vibrations of the glass with PET-MAD, 6 runs (100 atoms): 1,040 to 2,305 s each on 4 vCPUs (AMD EPYC, Intel Xeon).", "r²SCAN relaxation of the glass in our DFT code, 6 runs (100 atoms): 101 to 878 s each on 16 vCPUs (AMD EPYC, Intel Xeon).", "levels of the glass in our DFT code, once with HSE06 and twice with dielectric-dependent PBE0, 6 runs (100 atoms): 205 to 472 s each on 16 vCPUs (AMD EPYC, Intel Xeon).", "melt and quench of the insulator on the channel with PET-MAD, 10 runs (282 atoms): 677 to 1,463 s each on 16 vCPUs (AMD EPYC, Intel Xeon).", "r²SCAN relaxation of the stack in our DFT code, 10 runs (372 atoms): 335 to 984 s each on 16 vCPUs (AMD EPYC, Intel Xeon)."]}